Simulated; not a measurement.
{"formula": "Ag2GeSeS2", "space_group": "Cmc2_1", "property": "lattice thermal conductivity", "of": {"temperature_K": 600}, "method": {"name": "the phonons' Boltzmann equation with three-phonon, four-phonon and isotope scattering, and wave-like tunnelling between branches, on forces from r²SCAN", "program": "The DFT code, phono3py 4.13 and FourPhonon 1.3, with our own scripts for the force constants", "known_error": "In our tests near 300 K, some in PBEsol, crystals that were too anharmonic for this method or had imaginary modes came out at 0.3 to 4 times the measured value."}, "notes": ["Se and S are ordered here on sites with like surroundings, over which a real sample may mix them at random. The conductivity is the ordered model's. Scattering by disorder is left out, so the disordered alloy's may be several times lower, above all where it mixes unlike masses.", "Wavevectors q are in the reciprocal axes of the conventional cell.", "The remaining notes are on the crystal's structure and ground state.", "r²SCAN puts Cu's and Ag's filled d levels too high, so such a compound's gap is typically 0.6 to 1.1 eV too narrow, and can close."], "caution": "Some of these results are doubtful; see the notes after them.", "structure": {"cell": {"a": 11.938, "b": 7.113, "c": 6.653}, "sites": [["Ag", "8b", 0.1678, 0.1428, 0], ["Ge", "4a", 0, 0.3344, 0.4588], ["Se", "4a", 0, 0.347, 0.8302], ["S", "8b", 0.1554, 0.1912, 0.3758]], "relaxed_in": "r²SCAN", "starting_structure": "a calculated one, made by putting other elements into a structure from the Materials Project or the Crystallography Open Database and relaxing it with the learned potential PET-OMat"}, "values": {"conductivity_W_per_m_K": null}, "ground_state": {"method": "r²SCAN", "program": "dft", "energy_above_hull_meV_per_atom": 9, "magnetic_order": "none"}, "notes_on_the_results": {"notes": ["The conductivity isn't settled, since in displacements as large as thermal motion's at 600 K the cubic forces are 32.7% of the harmonic ones, and we trust force constants of the lattice at rest only up to 30%. The fitted force constants give no imaginary phonon.", "Its phonons' widths are on average 31.3% of their frequencies, counting none as over 100%, where we trust this perturbation theory only up to 8%. Without four-phonon scattering, whose calculated rates are unsure once they are so high, the mean width would be 14.6%. The solution itself came to 0.30 W/(m K), as a mean over directions. That and the figures below may be far off, and count as no values. In our tests, crystals that were too anharmonic mostly came out at 0.4 to 0.9 times their measured conductivities, but CuI at 4 times. The force constants were fitted to the forces in 118 randomly displaced supercells, with Born charges found by perturbation theory with r²SCAN.", "By direction, the solution came to 0.30 W/(m K) along a, 0.30 along b and 0.31 along c.", "The heat capacity is 1.73 MJ/(m³ K). In displacements as large as classical thermal motion's, the cubic forces are 33% of the harmonic ones. The strongest bonds set that figure, which says little of a loosely held atom. Over all the modes, most of which carry little heat, the phonons' widths are on average 31.3% of their frequencies, and would be 14.6% without four-phonon scattering. Four-phonon collisions make 50% of the scattering of those that carry the heat.", "Half of the heat is carried by phonons below 27 cm⁻¹, and nine tenths below 225, in a spectrum that reaches 430 and whose widest gap runs from 265 to 369. Half is carried by free paths of over 0.73 nm, in modes that hold 0.78% of the heat capacity. Half is carried by phonons that are faster than 1.3 km/s, and half by those that live longer than 0.59 ps. These medians follow whichever modes still carry the heat, so more scattering can raise them.", "By frequency, in steps of 50 cm⁻¹ from zero, the shares of the heat are 65, 16, 6, 0, 4, 1, 0, 2 and 6%. By branch, counted from the lowest at each wavevector, the first 6 carry 15, 30, 7, 3, 4 and 2%, and the other 30 together 40%.", "These are the 8 modes with the largest shares of the heat on this mesh of 810 wavevectors, each with its number of equivalent wavevectors, its frequency, speed and lifetime, and their joint share: branch 2 at q = (0, 0, 1/9), ×2, 8 cm⁻¹, 1.4 km/s, 16 ps, 3.8%; branch 2 at q = (1/5, 1/9, 1/9), ×8, 16 cm⁻¹, 1.6 km/s, 4.1 ps, 3.7%; branch 2 at q = (0, 1/9, 0), ×2, 8 cm⁻¹, 1.6 km/s, 14 ps, 3.5%; branch 2 at q = (0, 1/9, 1/9), ×4, 14 cm⁻¹, 1.7 km/s, 5.9 ps, 3.5%; branch 2 at q = (1/5, 0, 0), ×2, 9 cm⁻¹, 1.6 km/s, 12 ps, 3.4%; branch 2 at q = (1/5, 0, 1/9), ×4, 14 cm⁻¹, 1.6 km/s, 5.1 ps, 2.6%; branch 2 at q = (1/5, 1/9, 0), ×4, 12 cm⁻¹, 1.4 km/s, 5.8 ps, 2.3%; branch 1 at q = (1/5, 0, 0), ×2, 9 cm⁻¹, 1.6 km/s, 7.6 ps, 2.2%. The modes nearest Γ also stand for the longer waves that the mesh misses, so their shares, and those of the lowest frequencies, depend on the mesh. The four-phonon rates are sampled at random, so the lifetime and share of a mode that is scattered mostly that way can be far off.", "It would be 34% higher without four-phonon scattering, the same with one isotope of each element, and the same by relaxation times, which treat every collision as resisting the flow. Tunnelling between modes gives 81% of it, or 0.24 W/(m K), which is left out of the shares of the heat above. Our own correction for the longest sound waves, which phono3py's mesh samples poorly, gives 3% of the conductivity. In grains of 100 nm, whose walls scatter every phonon, it is 0.30 W/(m K), or 100% as much. Of the heat in those grains, tunnelling aside, half is carried below 28 cm⁻¹ and nine tenths below 229, and the lowest three branches carry 49%. With the bulk crystal's tunnelling, the conductivity within such a grain is 0.29 W/(m K) along a, 0.30 along b and 0.31 along c. Tunnelling isn't calculated again for the mean values without four-phonon scattering, with one isotope of each element and in grains, but is held at 0.24 W/(m K).", "By the fitted force constants, the lowest optical mode at Γ is 24 cm⁻¹, with 85% of its kinetic energy on Ag and 13% on S; and the lowest mode of the waves that double the cell, at q = (0, 0, 1/2), is 16 cm⁻¹, with 77% of its kinetic energy on Ag and 14% on Se. Under 40 cm⁻¹ the fit can be off by tens of cm⁻¹, and can hide a weak instability.", "At 600 K its phonons are strongly damped. Heat then also shifts their frequencies, which is left out, and can change the value by a third or more.", "A separate calculation of its harmonic spectrum, by frozen waves, found no imaginary mode at its own wavevectors."]}, "run_times": {"this_property": ["Drawing of randomly displaced supercells: 1 s on 4 vCPUs (Intel Xeon).", "r²SCAN single point, 108 runs: from 9 s (36 atoms, 9 k-points) to 52 s (60 atoms, 16 k-points) on 16 vCPUs (AMD EPYC), summing to 36 min.", "r²SCAN single point, 14 runs (36 atoms, 2×2×2 k-mesh): 23 to 37 s each on 4 vCPUs (AMD EPYC), summing to 6.5 min.", "r²SCAN DFPT permittivity and Born charges with their ground state (12 atoms, 96 k-points, further k-points of its own for the field's response): 81 s on 16 vCPUs (AMD EPYC).", "phono3py and FourPhonon, phonon Boltzmann transport with three-phonon scattering and randomly sampled four-phonon processes, after a fit of force constants to given forces (12 atoms, 810 three-phonon q-points): 4.0 min on 16 vCPUs (AMD EPYC).", "Together these used 12 vCPU-hours."]}}